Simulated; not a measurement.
{"formula": "Ba2SiSe4", "space_group": "Ama2", "property": "Bader charges", "method": {"name": "r²SCAN+rVV10, with Bader's analysis of the density", "program": "our DFT code", "known_error": "In our tests on over 100 crystals, our DFT code's and VASP's mean charges of an element differed by 0.01 e in the median, and by about 0.3 e at most, in perchlorates, where our DFT code's match a calculation with all the electrons."}, "notes": ["A Bader charge is not an oxidation state: in a salt it's usually smaller, and in an alloy it also counts how the atoms share the space.", "Our own script averages the atoms' charges, and gives any maximum of the density on a bond between two like atoms of a non-metal or metalloid to those atoms.", "The remaining notes are on the crystal's structure and ground state.", "The gap in r²SCAN+rVV10 is typically 20 to 30% too narrow, by our tests."], "caution": "The crystal's structure or ground state is in some doubt; see the notes after the results.", "values": {"mean_charges_e": {"Ba": 1.47, "Si": 2.21, "Se": -1.29}, "mean_basin_volumes_Å3": {"Ba": 28.5, "Si": 8.4, "Se": 38.7}}, "structure": {"cell": {"a": 10.516, "b": 10.89, "c": 7.701}, "sites": [["Ba", "4a", 0, 0, 0], ["Ba", "4b", 0.25, 0.1855, 0.4419], ["Si", "4b", 0.25, 0.2772, 0.9598], ["Se", "4b", 0.25, 0.0911, 0.823], ["Se", "4b", 0.25, 0.4203, 0.7409], ["Se", "8c", 0.0703, 0.2917, 0.1252]], "relaxed_in": "r²SCAN+rVV10", "starting_structure": "a calculated one from the Open Quantum Materials Database"}, "ground_state": {"method": "r²SCAN+rVV10", "program": "our DFT code", "energy_above_hull_meV_per_atom": 56, "magnetic_order": "none"}, "notes_on_the_results": {"notes": ["The remaining notes are on the crystal's structure and ground state.", "The crystal lies 56 meV per atom above another structure of this formula, one from the Materials Project in space group P2_1/m."]}, "run_times": {"this_property": ["Our DFT code, r²SCAN+rVV10 single point with Bader charges (14 atoms, 96 k-points): 62 s on 4 vCPUs (AMD EPYC)."]}}